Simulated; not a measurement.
{"formula": "Y2MnC4", "space_group": "P-1", "property": "electric field gradients and quadrupole couplings", "method": {"name": "r²SCAN", "program": "dft", "known_error": "In our tests on 74 crystals, none a known magnet or with a U, 83 quadrupole couplings lay typically 10% from the measured ones, but small ones can be far off, and in four salts with nearly degenerate d orbitals Fe's Mössbauer splittings were mostly 1.6 to 3 times too large."}, "notes": ["The gradients are for atoms at rest. Vzz is the tensor's principal value of largest size. A coupling is the size of eQVzz/h, for the isotope's tabulated quadrupole moment Q (Stone, IAEA, INDC(NDS)-0833, 2021). A site's number counts its element's sites in the structure's order.", "The gradients are those of the magnetic state, whose order, uneven filling of the orbitals or slight distortion can give a site a gradient or an asymmetry that the structure's symmetry forbids. Where it makes a site's atoms differ, the largest is given. An NQR line leaves out the hyperfine field of that order, which would split it.", "The remaining notes are on the crystal's structure and ground state.", "r²SCAN can give a metal moments that are too large, or that the real one lacks, and can choose the wrong order."], "values": {"sites": {"Y1": {"Vzz_1e21_V_per_m2": -3.43, "asymmetry": 0.08}, "Y2": {"Vzz_1e21_V_per_m2": -4.18, "asymmetry": 0.27}, "Mn": {"Vzz_1e21_V_per_m2": 7.88, "asymmetry": 0.4, "Vzz_axis": "at 61° to its shortest bond (to C)", "isotope": "55Mn", "quadrupole_coupling_size_MHz": 62.9, "highest_NQR_line_MHz": 18.3}, "C1": {"Vzz_1e21_V_per_m2": -3.6, "asymmetry": 0.04}, "C2": {"Vzz_1e21_V_per_m2": -2.7, "asymmetry": 0.16}, "C3": {"Vzz_1e21_V_per_m2": -3.13, "asymmetry": 0.29}, "C4": {"Vzz_1e21_V_per_m2": -3.61, "asymmetry": 0.16}}}, "structure": {"cell": {"a": 5.108, "b": 6.597, "c": 6.625, "alpha": 70.46, "beta": 67.48, "gamma": 67.85}, "sites": [["Y", "2i", 0.1461, 0.2008, 0.0107], ["Y", "2i", 0.3505, 0.4894, 0.3006], ["Mn", "2i", 0.2482, 0.0041, 0.5009], ["C", "2i", 0.0532, 0.7436, 0.5945], ["C", "2i", 0.1311, 0.5298, 0.714], ["C", "2i", 0.3719, 0.781, 0.9722], ["C", "2i", 0.4129, 0.9071, 0.7598]], "relaxed_in": "r²SCAN", "starting_structure": "a calculated one from the Materials Project"}, "ground_state": {"method": "r²SCAN", "program": "dft", "energy_above_hull_meV_per_atom": 23, "magnetic_order": "antiferromagnetic"}, "notes_on_the_results": {"notes": ["By Löwdin's projections, Mn's d orbitals hold 5.70 electrons, and dxy + dx²−y² − (dxz + dyz)/2 − dz² is +0.06, with z along the axis of Vzz. These counts move charge from anions to cations, so they compare only between sites with like neighbours, and to about 0.03 electron. A positive imbalance makes Vzz more positive, but uneven p orbitals, which aren't counted, often outweigh it.", "At Y1, Y2, C1, C2, C3 and C4, a coarser mesh of k-points may change the gradient by up to a quarter, or by 0.04 × 10²¹ V/m² where it is small.", "The remaining notes are on the crystal's structure and ground state.", "The crystal's relaxation began in space group Ibam with 14 atoms in the primitive cell, and didn't keep that symmetry."]}, "run_times": {"this_property": ["r²SCAN single point with electric field gradients, 2 runs (28 atoms, spin-polarised): 2.4 min (196 k-points) and 3.6 min (320 k-points) on 16 vCPUs (AMD EPYC).", "r²SCAN single point (28 atoms, 280 k-points, spin-polarised): 3.7 min on 16 vCPUs (AMD EPYC).", "Together these used 2.6 vCPU-hours."]}}